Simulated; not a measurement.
{"formula": "Sc3Mn7B2", "space_group": "R-3m", "property": "Bader charges", "method": {"name": "r²SCAN, with Bader's analysis of the density", "program": "our DFT code", "known_error": "In our tests on over 100 crystals, our DFT code's and VASP's mean charges of an element differed by 0.01 e in the median, and by about 0.3 e at most, in perchlorates, where our DFT code's match a calculation with all the electrons."}, "notes": ["Sites are numbered by element in the order of the structure's list, and are given only where an element's atoms differ by 0.05 e or more.", "A range is over the atoms of one site, which the magnetic order or its distortion makes unlike.", "A Bader charge is not an oxidation state: in a salt it's usually smaller, and in an alloy it also counts how the atoms share the space.", "Our own script averages the atoms' charges, and gives any maximum of the density on a bond between two like atoms of a non-metal or metalloid to those atoms.", "Electrons between the atoms, as in an electride, count as an atom's unless the density has a maximum there.", "The remaining notes are on the crystal's structure and ground state.", "r²SCAN can give a metal moments that are too large, or that the real one lacks, and can choose the wrong order.", "r²SCAN's large moments on Mn made several metals' volumes over 5% too large in our tests."], "caution": "The crystal's structure or ground state is in some doubt; see the notes after the results.", "values": {"mean_charges_e": {"Sc": 1.46, "Mn": -0.3, "B": -1.13}, "charges_of_unlike_sites_e": {"Sc1": 1.51, "Sc2": 1.44, "Mn1": -0.61, "Mn2": {"from": -0.27, "to": -0.21}}, "mean_basin_volumes_Å3": {"Sc": 11.5, "Mn": 15.6, "B": 11.1}}, "structure": {"cell": {"a": 5.172, "c": 21.52}, "sites": [["Sc", "3a", 0, 0, 0], ["Sc", "6c", 0, 0, 0.141], ["Mn", "3b", 0, 0, 0.5], ["Mn", "18h", 0.1641, 0.8359, 0.2634], ["B", "6c", 0, 0, 0.3356]], "relaxed_in": "r²SCAN", "starting_structure": "a calculated one from the Alexandria database"}, "ground_state": {"method": "r²SCAN", "program": "our DFT code", "energy_above_hull_meV_per_atom": 72, "magnetic_order": "antiferromagnetic"}, "notes_on_the_results": {"notes": ["The remaining notes are on the crystal's structure and ground state.", "In its magnetic order, a distortion strains the crystal by up to 0.9% and shifts atoms by up to 0.08 Å, which is averaged out in the structure that is given."]}, "run_times": {"this_property": ["Our DFT code, r²SCAN single point with Bader charges (24 atoms, 288 k-points, spin-polarised): 79 s on 16 vCPUs (AMD EPYC)."]}}